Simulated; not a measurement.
{"subject": "A step of wet etching: the Si–O bond of Si(OH)₃–OH, attacked in water by F⁻, with no further water molecules", "context": "The molecule can be a dissolved product of etching. The etchant is met in ammonium fluoride and buffered HF. Clusters and etchants are crossed systematically, so this needn't be a workable etch, and one step's rate isn't a film's etch rate.", "cluster_smiles": "O[Si:1](O)(O)[OH:2]", "etchant_smiles": "[F-:3]", "numbered_atoms": "1 is the centre, 2 leaves it, and 3 or an atom like it attacks. Protons on N, O, S and halogens are free to move, so the names are of the starting forms.", "total_charge": -1, "method": {"search": "A learned potential (OrbMol-v2), with a correction for the solvent that we fitted to DFT, searched at random for the complexes, intermediates and saddles, with protons passing directly or by way of the other molecules. It kept only paths on which the named etchant breaks the named bond, though a water may bind the centre too, and which leave the cluster's other bonds whole. So an attack by another of the molecules, on another bond or on a capping group may be faster. Most of that search ran on a quicker network that we taught to copy the potential, which then refined the lowest. All structures are closed shells, so no path by way of radicals, or of the solid's own electrons and holes, was searched.", "structures_and_vibrations": "B3LYP-D4 in PySCF, in a C-PCM continuum of water with SMD's radii (but at least 2 Å for metals), then converged the lowest candidates, followed each saddle downhill to both its ends by relaxations in short steps, and gave the vibrations, by differences of its forces. Its basis is def2-SVP on H to F, and def2-TZVP on heavier atoms without the main groups' f functions, with diffuse functions on N, chalcogens and halogens. Every structure, vibration and energy here is from DFT or beyond. ", "energies": "Final energies are single points by PySCF, in the def2-TZVPD basis with density fitting, in SMD's continuum of water at 25 °C, with SMD18's radii for Br and I and at least 2 Å for each metal. Elements past Kr have def2's scalar-relativistic core potentials, and there is no other relativity, no spin–orbit coupling and no counterpoise correction. The second continuum is C-PCM, with 1.2 times the van der Waals radii (1.32 Å for H, and at least 2.4 Å for metals) and no surface tensions. The values in a vacuum are on the same structures. There most ions with two or more negative charges don't bind their last electrons, which only the basis holds in. CCSD(T) is a composite estimate of its basis limit in a vacuum, with ωB97M-V's solvation energy added: Hartree–Fock in quadruple zeta, MP2's correlation extrapolated from triple and quadruple zeta (both by PySCF), and Psi4's DLPNO-CCSD(T) less its local MP2 in triple zeta, with its normal cut-offs, but for a tight one on pairs and looser ones on triples. The bases are jun-cc-pV(n+d)Z for H, B to F and Al to Cl, cc-pwCVnZ for the d block, and aug-cc-pwCVnZ less its highest diffuse shell for the heavier p block, with core potentials from Cu on. The d block's outer cores and the heavier p block's d shells are correlated, and other cores are frozen. On 14 small reactions of ours, the local approximation was 0.014 eV (0.6% of their mean size) from canonical CCSD(T) on average, and at most 0.04 eV (3%), and bound every complex a little too weakly.", "charges_and_bond_orders": "Charges, Wiberg's bond orders (both in intrinsic atomic orbitals) and frontier levels are ωB97M-V's in SMD. Atoms are numbered by their lines in that point's own structure, and angles are in degrees.", "free_energies": "A free energy adds to each method's energy the zero-point and thermal terms of a rigid rotor and harmonic oscillator, with Grimme's free-rotor entropy for soft modes, at 1 mol/L. Each state is the lowest arrangement that was found for it, with no symmetry number or entropy of conformers, so values are for one bond. Changes of conformer and of hydrogen bonds, the moves of protons away from an intermediate's centre or within the reactants' and products' complexes, and a metal's uptake of water are all taken to be fast.", "barriers_and_rates": "The barrier is the largest rise in free energy along the path, from the separate reactants, their complex, or any intermediate that is reached before that rise's top. B3LYP-D4, with estimated thermal terms, judges which minima off the path are so reached. But where such a minimum seemed deep enough to raise the barrier, and its way in lay within about 30 kJ/mol of that top, ωB97M-V at 25 °C settles it for all methods. Every method's barrier is along the path that is lowest by ωB97M-V, which needn't be its own lowest. Rates are Eyring's, with no tunnelling or recrossing. The continuum is that of pure water at 25 °C at every temperature, which is a rough stand-in for a hot or concentrated bath, and its own entropy is counted in the energy. Bringing molecules together costs a gas's entropy here, so a barrier from the separate reactants probably grows too fast with temperature, by roughly 15 kJ/mol in 100 K, and these rates give no reliable activation energy."}, "known_errors": "These calculations missed their check against measurements, in every method. On 31 measured rates of molecules in water, ωB97M-V's barriers are 13 kJ/mol (17%) off on average, which is over a hundredfold in rate. It orders 49 of 53 clearly different pairs of molecules' rates rightly, but its differences are about as far off as the measured ones are large. Against 19 etch rates of Si, Ge and their compounds, each taken as one site's barrier, it's 27 kJ/mol (30%) off, and orders only 16 of 21 clear pairs rightly, so it doesn't predict selectivities. Its 22 activation energies are 30 kJ/mol (51%) too low on average. No molecule tested an oxidation, fluoride's attack on Si, or any bond of Si or Ge but Si–O, and nothing tested HfO₂, ZrO₂, a low-k film or any III–V compound but AlN. For Si–O bonds, ωB97M-V's barriers are 13 kJ/mol (19%) too high on average for four methylsiloxanes with H₃O⁺ and OH⁻, but 30 (30%) too low against six etch rates of silica. The continuum alone hydrates a small ion too weakly, so with few waters the separate reactants lie too high, by tens of kJ/mol where there are none, and the levels above them are too low. The barrier can still be much higher, with so little water to carry a proton or hydrate the group that leaves. In our own tests, three new searches in place of the one, with an earlier and less thorough way of following them up, moved 102 barriers by 4 kJ/mol (6%) on average, 13 of them by over 10, and by at most 26. Converging and vibrating the structures again in a triple-zeta basis on every atom moved 21 smaller cases' barriers by 1.2 kJ/mol (1.4%) on average, and by at most 4. The forces leave out the grid's response. Adding it, on a finer grid, moved 34 structures' free energies by 0.3 kJ/mol on average (0.4% of a typical barrier), and by at most 3.", "separate_reactants": {"about": "The zero of every level is the cluster alone at 1 mol/L, and the etchant together with its waters at 1 mol/L, each in the continuum.", "cluster": {"centre": "Si2", "centre's_charge": 1.97, "centre's_neighbours": [{"atoms": "Si2–O5", "group": "OH, which leaves", "length_ang": 1.635, "bond_order": 0.75, "charge": -0.92, "hydrogen_bonds_accepted": 0}, {"atoms": "Si2–O1", "group": "OH", "length_ang": 1.635, "bond_order": 0.75, "charge": -0.92, "hydrogen_bonds_accepted": 0, "angle_from_the_leaving_atom": 114}, {"atoms": "Si2–O3", "group": "OH", "length_ang": 1.635, "bond_order": 0.75, "charge": -0.92, "hydrogen_bonds_accepted": 0, "angle_from_the_leaving_atom": 101}, {"atoms": "Si2–O4", "group": "OH", "length_ang": 1.635, "bond_order": 0.75, "charge": -0.92, "hydrogen_bonds_accepted": 0, "angle_from_the_leaving_atom": 114}], "highest_filled_eV": -11.397, "lowest_empty_eV": 0.559}, "etchant_with_its_waters": {"molecules": "F⁻", "highest_filled_eV": -10.196}}, "mechanism": "associative: the centre takes a new group, and the bond breaks afterwards", "lowest_path_found": [{"point": "the reactants' complex", "molecules": "SiH₄O₄ + F⁻", "free_energy_at_25_C_kJ_per_mol": {"ωB97M-V": -38.2, "PBE0-D3(BJ)": -43.9, "r²SCAN-D4": -49.3, "LC-ωPBE-D3(BJ)": -36.8, "CCSD(T)": -39.8, "ωB97M-V in C-PCM": -37.2}, "energy_without_thermal_terms_by_ωB97M-V_kJ_per_mol": -58.1, "centre": "Si2", "centre's_charge": 1.93, "centre's_neighbours": [{"atoms": "Si2–O5", "group": "OH, which leaves", "length_ang": 1.65, "bond_order": 0.72, "charge": -0.93, "hydrogen_bonds_accepted": 0}, {"atoms": "Si2–O1", "group": "OH", "length_ang": 1.649, "bond_order": 0.72, "charge": -0.93, "hydrogen_bonds_accepted": 0, "angle_from_the_leaving_atom": 100}, {"atoms": "Si2–O3", "group": "OH", "length_ang": 1.601, "bond_order": 0.86, "charge": -1.01, "hydrogen_bonds_accepted": 0, "angle_from_the_leaving_atom": 115}, {"atoms": "Si2–O4", "group": "OH", "length_ang": 1.651, "bond_order": 0.72, "charge": -0.93, "hydrogen_bonds_accepted": 0, "angle_from_the_leaving_atom": 111}]}, {"point": "saddle 1", "what": "Between the two ends of its descents, Si2–F6 forms.", "unstable_mode_per_cm": "169i", "that_mode_mostly_changes": ["Si2–F6"], "free_energy_at_25_C_kJ_per_mol": {"ωB97M-V": -24.3, "PBE0-D3(BJ)": -20.5, "r²SCAN-D4": -29.7, "LC-ωPBE-D3(BJ)": -16.4, "CCSD(T)": -24.0, "ωB97M-V in C-PCM": -22.0}, "energy_without_thermal_terms_by_ωB97M-V_kJ_per_mol": -56.6, "centre": "Si2", "centre's_charge": 1.93, "centre's_neighbours": [{"atoms": "Si2–O5", "group": "OH, which leaves", "length_ang": 1.655, "bond_order": 0.72, "charge": -0.94, "hydrogen_bonds_accepted": 0}, {"atoms": "Si2–O1", "group": "OH", "length_ang": 1.655, "bond_order": 0.72, "charge": -0.94, "hydrogen_bonds_accepted": 0, "angle_from_the_leaving_atom": 115}, {"atoms": "Si2–O3", "group": "OH", "length_ang": 1.651, "bond_order": 0.72, "charge": -0.93, "hydrogen_bonds_accepted": 0, "angle_from_the_leaving_atom": 117}, {"atoms": "Si2–O4", "group": "OH", "length_ang": 1.662, "bond_order": 0.69, "charge": -0.94, "hydrogen_bonds_accepted": 0, "angle_from_the_leaving_atom": 103}, {"atoms": "Si2–F6", "group": "F", "length_ang": 2.336, "bond_order": 0.17, "charge": -0.81, "hydrogen_bonds_accepted": 0, "angle_from_the_leaving_atom": 79}]}, {"point": "intermediate 1", "what": "an adduct", "molecules": "SiH₄O₄F⁻", "free_energy_at_25_C_kJ_per_mol": {"ωB97M-V": -47.6, "PBE0-D3(BJ)": -43.2, "r²SCAN-D4": -53.1, "LC-ωPBE-D3(BJ)": -39.4, "CCSD(T)": -52.4, "ωB97M-V in C-PCM": -39.5}, "energy_without_thermal_terms_by_ωB97M-V_kJ_per_mol": -84.9, "centre": "Si2", "centre's_charge": 1.91, "centre's_neighbours": [{"atoms": "Si2–O5", "group": "OH, which leaves", "length_ang": 1.69, "bond_order": 0.68, "charge": -0.94, "hydrogen_bonds_accepted": 0}, {"atoms": "Si2–O1", "group": "OH", "length_ang": 1.691, "bond_order": 0.68, "charge": -0.94, "hydrogen_bonds_accepted": 0, "angle_from_the_leaving_atom": 118}, {"atoms": "Si2–O3", "group": "OH", "length_ang": 1.686, "bond_order": 0.68, "charge": -0.94, "hydrogen_bonds_accepted": 0, "angle_from_the_leaving_atom": 121}, {"atoms": "Si2–O4", "group": "OH", "length_ang": 1.731, "bond_order": 0.58, "charge": -0.98, "hydrogen_bonds_accepted": 0, "angle_from_the_leaving_atom": 93}, {"atoms": "Si2–F6", "group": "F", "length_ang": 1.79, "bond_order": 0.44, "charge": -0.68, "hydrogen_bonds_accepted": 0, "angle_from_the_leaving_atom": 88}]}, {"point": "saddle 2", "what": "Between the two ends of its descents, Si2–O5 breaks and H9 moves from O4 to O5.", "unstable_mode_per_cm": "137i", "that_mode_mostly_changes": ["O5–H9", "Si2–O5"], "free_energy_at_25_C_kJ_per_mol": {"ωB97M-V": 14.5, "PBE0-D3(BJ)": 15.1, "r²SCAN-D4": 5.1, "LC-ωPBE-D3(BJ)": 25.9, "CCSD(T)": 9.9, "ωB97M-V in C-PCM": 20.7}, "energy_without_thermal_terms_by_ωB97M-V_kJ_per_mol": -10.6, "centre": "Si2", "centre's_charge": 1.98, "centre's_neighbours": [{"atoms": "Si2–O5", "group": "OH, which leaves", "length_ang": 2.608, "bond_order": 0.12, "charge": -1.11, "hydrogen_bonds_accepted": 1}, {"atoms": "Si2–O1", "group": "OH", "length_ang": 1.639, "bond_order": 0.74, "charge": -0.95, "hydrogen_bonds_accepted": 0, "angle_from_the_leaving_atom": 73}, {"atoms": "Si2–O3", "group": "OH", "length_ang": 1.641, "bond_order": 0.73, "charge": -0.92, "hydrogen_bonds_accepted": 0, "angle_from_the_leaving_atom": 89}, {"atoms": "Si2–O4", "group": "OH", "length_ang": 1.635, "bond_order": 0.75, "charge": -0.96, "hydrogen_bonds_accepted": 0, "angle_from_the_leaving_atom": 70}, {"atoms": "Si2–F6", "group": "F", "length_ang": 1.617, "bond_order": 0.6, "charge": -0.6, "hydrogen_bonds_accepted": 0, "angle_from_the_leaving_atom": 170}], "other_changing_bonds": [{"atoms": "O5–H9", "length_ang": 1.726, "bond_order": 0.13}]}, {"point": "the products' complex", "molecules": "SiH₂O₃F⁻ + H₂O", "free_energy_at_25_C_kJ_per_mol": {"ωB97M-V": -40.3, "PBE0-D3(BJ)": -42.3, "r²SCAN-D4": -49.3, "LC-ωPBE-D3(BJ)": -32.4, "CCSD(T)": -47.7, "ωB97M-V in C-PCM": -30.2}, "energy_without_thermal_terms_by_ωB97M-V_kJ_per_mol": -62.3, "centre": "Si2", "centre's_charge": 1.93, "centre's_neighbours": [{"atoms": "Si2–O5", "group": "OH₂, which leaves", "length_ang": 3.685, "bond_order": 0, "charge": -0.88, "hydrogen_bonds_accepted": 0}, {"atoms": "Si2–O1", "group": "O", "length_ang": 1.564, "bond_order": 1.07, "charge": -1.16, "hydrogen_bonds_accepted": 1}, {"atoms": "Si2–O3", "group": "OH", "length_ang": 1.658, "bond_order": 0.7, "charge": -0.94, "hydrogen_bonds_accepted": 0}, {"atoms": "Si2–O4", "group": "OH", "length_ang": 1.651, "bond_order": 0.7, "charge": -0.94, "hydrogen_bonds_accepted": 0}, {"atoms": "Si2–F6", "group": "F", "length_ang": 1.641, "bond_order": 0.57, "charge": -0.62, "hydrogen_bonds_accepted": 0}]}], "barrier": {"at_25_C_kJ_per_mol": {"ωB97M-V": 62.1, "PBE0-D3(BJ)": 59.1, "r²SCAN-D4": 58.2, "LC-ωPBE-D3(BJ)": 65.3, "CCSD(T)": 62.3, "ωB97M-V in C-PCM": 60.2}, "range_over_the_methods_kJ_per_mol": 7.1, "that_range_as_percent_of_ωB97M-V's_barrier": 11, "by_ωB97M-V_it_runs": "from intermediate 1 to saddle 2", "its_parts_by_ωB97M-V_kJ_per_mol": {"energy_in_a_vacuum": 45.5, "the_continuum": 28.8, "zero_point_energy": -9.5, "thermal_enthalpy": 1.0, "minus_T_times_entropy": -3.7}, "the_same_rise_by_the_structures'_B3LYP-D4_kJ_per_mol": 55.5}, "rates": [{"celsius": 25, "barrier_by_ωB97M-V_kJ_per_mol": 62.1, "log10_of_the_rate_per_second_with_1_mol_per_L_of_etchant": {"ωB97M-V": 1.9, "PBE0-D3(BJ)": 2.4, "r²SCAN-D4": 2.6, "LC-ωPBE-D3(BJ)": 1.3, "CCSD(T)": 1.9, "ωB97M-V in C-PCM": 2.3}, "log10_of_the_dilute_rate_constant_from_the_separate_reactants_by_ωB97M-V_L_per_mol_s": "so high that the reactants' meeting would limit it"}, {"celsius": 80, "barrier_by_ωB97M-V_kJ_per_mol": 61.7, "log10_of_the_rate_per_second_with_1_mol_per_L_of_etchant": {"ωB97M-V": 3.7, "PBE0-D3(BJ)": 4.0, "r²SCAN-D4": 4.3, "LC-ωPBE-D3(BJ)": 3.3, "CCSD(T)": 3.7, "ωB97M-V in C-PCM": 4.0}}], "net_reaction": {"about": "That bond's reaction with the neutral reagent, between separate molecules in the continuum with no explicit water, each at 1 mol/L but for water, which is pure. Against eight measured equilibria, ωB97M-V's net reactions are 28 kJ/mol (109%) too favourable for the four in which HF replaces a borate's OH, and 6 (47%) off on average for the rest. Against the NBS tables (Wagman et al., J. Phys. Chem. Ref. Data 11, Suppl. 2, 1982), ωB97M-V in SMD hydrates a lone HF 14 kJ/mol (43%) too weakly, and a water 4 kJ/mol (16%) too strongly, which by itself makes the side with HF too high.", "smiles": "F + O[Si](O)(O)O >> O + O[Si](O)(O)F", "free_energy_at_25_C_kJ_per_mol": {"ωB97M-V": -34.2, "PBE0-D3(BJ)": -32.8, "r²SCAN-D4": -36.2, "LC-ωPBE-D3(BJ)": -33.0, "CCSD(T)": -35.1, "ωB97M-V in C-PCM": -31.8}, "energy_without_thermal_terms_by_ωB97M-V_kJ_per_mol": -40.0}, "starts_in_the_search": 15342, "series": ["Si–OH, with OH or OSiH₃ on the centre, in which what changes is the number of OSiH₃ groups on the centre", "Si–OH, with OH or F on the centre, in which what changes is the number of F groups on the centre", "Si(OH)₃ bound to a precursor's leftover group, in which what changes is the group that leaves", "Si–OH, with OH or CH₃ on the centre, in which what changes is the number of CH₃ groups on the centre", "Si(OH)₃–OH with each etchant"], "structures_ang": {"the separate cluster": ["O -0.570 -1.533 0.011", "Si 0.000 -0.001 0.001", "O -1.111 1.107 -0.460", "O 1.263 -0.134 -1.029", "O 0.416 0.558 1.480", "H -1.345 -1.737 0.555", "H -1.536 1.007 -1.324", "H 1.793 0.654 -1.218", "H 1.091 0.079 1.984"], "the reactants' complex": ["O 1.221 -0.406 -1.065", "Si 0.201 0.276 0.038", "O -1.345 -0.086 -0.162", "O 0.267 1.924 -0.027", "O 0.878 -0.288 1.432", "F -2.132 -2.321 -0.328", "H 1.022 -0.265 -2.002", "H -1.694 -1.124 -0.235", "H 1.136 2.338 0.084", "H 0.446 -0.048 2.265"], "saddle 1": ["O -0.958 -1.060 -0.682", "Si 0.025 0.210 -0.279", "O 1.652 -0.040 -0.403", "O -0.166 1.247 -1.564", "O -0.497 1.115 1.005", "F 0.401 -1.252 1.503", "H -0.898 -1.724 0.027", "H 1.914 -0.649 0.309", "H -1.060 1.579 -1.725", "H -0.413 0.574 1.810"], "intermediate 1": ["O -1.004 -1.074 -0.737", "Si 0.077 0.053 -0.090", "O 1.726 -0.036 -0.430", "O -0.116 1.130 -1.431", "O -0.523 1.185 1.012", "F 0.350 -1.066 1.280", "H -1.124 -1.842 -0.160", "H 2.196 -0.608 0.191", "H -1.029 1.420 -1.552", "H -0.553 0.838 1.915"], "saddle 2": ["O -0.106 -1.507 0.770", "Si -0.191 0.125 0.893", "O -1.508 0.798 0.181", "O 1.212 0.929 0.656", "O 0.765 -0.413 -1.473", "F -0.526 0.362 2.456", "H 0.184 -1.655 -0.162", "H -1.510 0.777 -0.788", "H 1.408 0.670 -0.294", "H 0.271 -0.085 -2.239"], "the products' complex": ["O 0.700 0.847 -0.625", "Si -0.432 0.727 0.448", "O -1.192 -0.740 0.571", "O 0.069 1.079 1.981", "O 1.426 -1.254 -2.043", "F -1.653 1.785 0.158", "H 1.154 -0.464 -1.480", "H -1.427 -1.183 -0.258", "H -0.584 1.020 2.694", "H 1.938 -1.817 -1.446"]}, "run_times": ["search by a learned potential (OrbMol-v2) plus a model of solvation (10 atoms): 821 s on 16 vCPUs (AMD EPYC).", "convergence of saddles, with the descents to their ends, by B3LYP-D4 in C-PCM water, in PySCF, 2 runs (10 atoms): 110 to 202 s each on 4 vCPUs (AMD EPYC, Intel Xeon).", "relaxation of the lowest candidates by B3LYP-D4 in C-PCM water, in PySCF, 9 runs (1 to 10 atoms): 10 to 191 s each on 4 vCPUs (AMD EPYC).", "vibrations by B3LYP-D4 in C-PCM water, in PySCF, 9 runs (2 to 10 atoms): 7 to 158 s each on 4 vCPUs (AMD EPYC, Intel Xeon).", "search by a learned potential (OrbMol-v2) plus a model of solvation, 4 runs (2 to 9 atoms): 10 to 208 s each on 4 vCPUs (AMD EPYC).", "def2-TZVPD single points in PySCF, in four functionals in SMD water, and in ωB97M-V also in C-PCM and a vacuum, 10 runs (1 to 10 atoms): 8 to 119 s each on 4 vCPUs (AMD EPYC, Intel Xeon)."]}